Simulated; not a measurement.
{"material": "amorphous Al₀.₉La₀.₁O₁.₅ on Ge₇Sn", "family": "amorphous insulators on silicon, germanium and other cubic channels", "design": {"channel": "Ge7Sn", "host": "Al", "guest": "La", "share": 0.1, "nitrogen": 0}, "what": "one periodic stack of amorphous Al₀.₉La₀.₁O₁.₅ and Ge₇Sn(001), with two interfaces", "formula": "Al54La6Sn12Ge76O106", "method": "A stack is periodic, with two abrupt interfaces on Ge₇Sn(001), and has no native oxide, interlayer, hydrogen or fixed charge. The insulator has just enough extra anions to take the electrons of the faces' cut bonds. The channel is an unstrained, ordered cell of eight atoms, and not a random alloy. The insulator was melted and quenched between the faces by the learned potential PET-MAD, with every mass set to 25 u, under restraints that keep the channel whole, its back bonds free of anions, the anions apart and the film unpolarised. Then r²SCAN relaxed it for up to about eight steps at one k-point, with the channel's inner planes held, and lined up the two sides by the potentials at their atoms. The insulator's edges are medians over 6 cells of the glass alone, which PET-MAD quenched and r²SCAN relaxed. They are from PBE0 with 1/ε∞ of exact exchange, in one snapshot of PET-MAD's zero-point and 300 K vibrations. The channel's edges are HSE06's at r²SCAN's lattice, with the valence edge raised as spin–orbit coupling raises r²SCAN's. The code is our DFT code, but for the channel's lattice and spin–orbit shift and the glass's ε∞, which are VASP's.", "check_against_measurements": {"summary": "This method failed its check, against internal photoemission from one group on 12 channels and photoemission from seven groups on silicon. Between channels, a change in the insulator's conduction edge over the channel's valence edge was 0.68 eV off (root mean square), where 0.5 was allowed and predicting no change gives 0.70. A change of insulator was 0.69 eV off for electrons, against 0.64, and 0.87 for holes, against 0.92. Without silica, both were about twice as far off as predicting no change. Against internal photoemission, the conduction edges of insulators other than silica lay 0.5 eV too low on silicon, on average, and 0.5 eV too high on germanium. Barriers for holes were 0.7 eV too high on average, and Al₂O₃'s and HfO₂'s on silicon 0.9 to 2.3 eV too high. Nine of the alloy channels weren't compared, SiGe among them. The channel's gap, which the barrier for electrons subtracts, is unchecked, as are the density, the permittivity and the bonds.", "properties": {}}, "caveats": ["The potential feels no long-range field, and it sets where the ions near the interface end up, and so the interface's dipole. Melting eight pairs again in r²SCAN moved their mean barriers by up to 0.7 eV, and the standard errors leave that out.", "A stack has a gap if r²SCAN gives it over 0.3 eV at its one k-point. The others are averaged in, and the mean is unsound if they are the majority.", "By our own rule, a cell is partly crystallised if its cations' strongest Bragg peak is over half a perfect crystal's. Glassy ones have 0.15 to 0.4 of it, and some lie between.", "The hybrid's gaps of these glasses can miss those of real films by about 2 eV either way. Silica's is 9.9 eV against a measured 8.9 (Afanas'ev and Stesmans, 2000)."], "caution": "Some of these results are doubtful; see the notes after them.", "against_photoemission": "This very pair wasn't compared. In the check's Al₂O₃ on Ge₇Sn, the insulator's conduction edge over the channel's valence edge is within 0.1 eV of one group's measured value, and the barrier for holes is 0.97 eV above what follows from that group's gap of the insulator. This design may miss by another amount.", "this_stack": {"electron_barrier_ev": null, "hole_barrier_ev": null, "r2scan_gap_at_one_k_point_ev": 0.204}, "mean_of_all_stacks": {"electron_barrier_ev": null, "hole_barrier_ev": null, "percent_with_a_gap": 30.0}, "partly_crystallised": false, "strongest_bragg_peak_of_the_cations": 0.124, "mean_atom_of_the_channel_faces": {"bonds_to_insulator_anions": 1.938, "bonds_to_insulator_cations": 0.312, "bonds_along_the_face": 0.125, "share_with_under_four_bonds": 0.0}, "largest_force_left_ev_angstrom": 0.067, "quench_ps": 13.8, "structure_from_learned_potential": {"lattice_angstrom": [[11.592, 0.0, 0.0], [0.0, 11.592, 0.0], [0.0, 0.0, 31.24]], "sites_fractional": [["Ge", 0.0457, 0.9974, 0.4668], ["Ge", 0.2576, 0.3001, 0.464], ["Ge", 0.0314, 0.5292, 0.4831], ["Ge", 0.2342, 0.7561, 0.4649], ["Ge", 0.488, 0.012, 0.4645], ["Ge", 0.7634, 0.2824, 0.4827], ["Ge", 0.497, 0.4577, 0.4695], ["Ge", 0.7636, 0.7649, 0.473], ["Ge", 0.1238, 0.4057, 0.4192], ["Sn", 0.3403, 0.127, 0.4198], ["Ge", 0.116, 0.8623, 0.4123], ["Sn", 0.3893, 0.6266, 0.4263], ["Ge", 0.6317, 0.3553, 0.421], ["Sn", 0.8843, 0.1336, 0.4322], ["Ge", 0.6237, 0.876, 0.4248], ["Sn", 0.8737, 0.6147, 0.4256], ["Ge", 0.005, 0.2602, 0.3762], ["Ge", 0.2382, 0.9887, 0.3685], ["Ge", 0.9919, 0.7399, 0.3704], ["Ge", 0.2562, 0.5102, 0.3719], ["Ge", 0.4972, 0.2444, 0.3727], ["Ge", 0.7508, 0.0029, 0.3777], ["Ge", 0.5084, 0.756, 0.374], ["Ge", 0.7434, 0.4905, 0.3741], ["Ge", 0.125, 0.125, 0.3262], ["Ge", 0.375, 0.375, 0.3262], ["Ge", 0.125, 0.625, 0.3262], ["Ge", 0.375, 0.875, 0.3262], ["Ge", 0.625, 0.125, 0.3262], ["Ge", 0.875, 0.375, 0.3262], ["Ge", 0.625, 0.625, 0.3262], ["Ge", 0.875, 0.875, 0.3262], ["Ge", 0.0041, 0.9959, 0.2814], ["Ge", 0.2459, 0.2541, 0.2814], ["Ge", 0.0041, 0.4959, 0.2814], ["Ge", 0.2459, 0.7541, 0.2814], ["Ge", 0.5041, 0.9959, 0.2814], ["Ge", 0.7459, 0.2541, 0.2814], ["Ge", 0.5041, 0.4959, 0.2814], ["Ge", 0.7459, 0.7541, 0.2814], ["Ge", 0.125, 0.375, 0.2334], ["Sn", 0.375, 0.125, 0.2334], ["Ge", 0.125, 0.875, 0.2334], ["Sn", 0.375, 0.625, 0.2334], ["Ge", 0.625, 0.375, 0.2334], ["Sn", 0.875, 0.125, 0.2334], ["Ge", 0.625, 0.875, 0.2334], ["Sn", 0.875, 0.625, 0.2334], ["Ge", 0.0041, 0.2541, 0.1855], ["Ge", 0.2459, 0.9959, 0.1855], ["Ge", 0.0041, 0.7541, 0.1855], ["Ge", 0.2459, 0.4959, 0.1855], ["Ge", 0.5041, 0.2541, 0.1855], ["Ge", 0.7459, 0.9959, 0.1855], ["Ge", 0.5041, 0.7541, 0.1855], ["Ge", 0.7459, 0.4959, 0.1855], ["Ge", 0.125, 0.125, 0.1407], ["Ge", 0.375, 0.375, 0.1407], ["Ge", 0.125, 0.625, 0.1407], ["Ge", 0.375, 0.875, 0.1407], ["Ge", 0.625, 0.125, 0.1407], ["Ge", 0.875, 0.375, 0.1407], ["Ge", 0.625, 0.625, 0.1407], ["Ge", 0.875, 0.875, 0.1407], ["Ge", 0.0042, 0.9938, 0.0981], ["Ge", 0.2413, 0.2603, 0.0954], ["Ge", 0.993, 0.5067, 0.092], ["Ge", 0.2571, 0.7455, 0.0952], ["Ge", 0.4952, 0.0059, 0.0969], ["Ge", 0.7513, 0.2544, 0.0971], ["Ge", 0.5009, 0.4999, 0.0938], ["Ge", 0.747, 0.7606, 0.0933], ["Ge", 0.1096, 0.3687, 0.0464], ["Sn", 0.3809, 0.1466, 0.0457], ["Ge", 0.1377, 0.8812, 0.0558], ["Sn", 0.3796, 0.6231, 0.0392], ["Ge", 0.6352, 0.3809, 0.0503], ["Sn", 0.8738, 0.116, 0.0486], ["Ge", 0.6282, 0.9009, 0.0502], ["Sn", 0.878, 0.6513, 0.0381], ["Ge", 0.0371, 0.2013, 0.9993], ["Ge", 0.2458, 0.003, 0.0058], ["Ge", 0.0507, 0.7665, 0.9986], ["Ge", 0.2562, 0.4575, 0.0006], ["Ge", 0.5738, 0.2118, 0.0098], ["Ge", 0.7087, 0.043, 0.9932], ["Ge", 0.5374, 0.7608, 0.0026], ["Ge", 0.7783, 0.4751, 0.0023], ["O", 0.3155, 0.2122, 0.6376], ["O", 0.1393, 0.8825, 0.8011], ["La", 0.2832, 0.8264, 0.6473], ["Al", 0.784, 0.6768, 0.5696], ["O", 0.136, 0.6531, 0.491], ["Al", 0.1246, 0.2102, 0.5521], ["O", 0.7553, 0.8413, 0.9031], ["O", 0.527, 0.5815, 0.6008], ["O", 0.619, 0.0243, 0.9403], ["Al", 0.9159, 0.3478, 0.7255], ["Al", 0.0517, 0.9575, 0.674], ["O", 0.1367, 0.3198, 0.5916], ["O", 0.6752, 0.7049, 0.9845], ["Al", 0.8768, 0.6254, 0.7945], ["O", 0.5862, 0.1115, 0.4855], ["Al", 0.6877, 0.7517, 0.776], ["O", 0.1422, 0.098, 0.9794], ["O", 0.4004, 0.3817, 0.5928], ["O", 0.8574, 0.9748, 0.5754], ["O", 0.825, 0.2139, 0.6228], ["O", 0.0147, 0.0685, 0.6395], ["La", 0.0343, 0.0447, 0.8124], ["O", 0.7647, 0.2868, 0.8116], ["O", 0.7711, 0.1653, 0.7119], ["La", 0.6057, 0.2858, 0.7395], ["O", 0.8332, 0.048, 0.7877], ["O", 0.2574, 0.8338, 0.5117], ["O", 0.2934, 0.105, 0.7544], ["O", 0.0499, 0.5154, 0.5402], ["Al", 0.4185, 0.3553, 0.945], ["Al", 0.8592, 0.7673, 0.8699], ["O", 0.1532, 0.5443, 0.7313], ["O", 0.5741, 0.1979, 0.8743], ["O", 0.2054, 0.4084, 0.8042], ["O", 0.2403, 0.4411, 0.657], ["Al", 0.2674, 0.3454, 0.6143], ["Al", 0.5374, 0.8656, 0.8241], ["O", 0.8658, 0.8638, 0.4937], ["O", 0.3212, 0.7155, 0.9158], ["O", 0.0172, 0.4429, 0.8425], ["Al", 0.7145, 0.9932, 0.8965], ["O", 0.7765, 0.4056, 0.7132], ["O", 0.7607, 0.5322, 0.5877], ["Al", 0.6896, 0.417, 0.5495], ["O", 0.3819, 0.5983, 0.6911], ["O", 0.5209, 0.239, 0.956], ["Al", 0.5497, 0.7315, 0.6028], ["O", 0.0553, 0.8159, 0.6547], ["O", 0.308, 0.8938, 0.9755], ["Al", 0.9161, 0.1043, 0.6008], ["O", 0.6034, 0.4851, 0.7643], ["O", 0.0612, 0.9499, 0.5232], ["O", 0.6363, 0.9761, 0.8479], ["O", 0.3803, 0.9658, 0.6032], ["O", 0.3842, 0.3638, 0.4867], ["Al", 0.518, 0.1219, 0.9193], ["O", 0.2196, 0.9267, 0.8916], ["O", 0.4096, 0.9159, 0.7924], ["Al", 0.5212, 0.6728, 0.691], ["Al", 0.9359, 0.8782, 0.5429], ["O", 0.5835, 0.7167, 0.8178], ["Al", 0.758, 0.5175, 0.8868], ["Al", 0.5165, 0.5936, 0.7909], ["La", 0.1892, 0.1722, 0.7025], ["O", 0.4479, 0.8351, 0.8702], ["O", 0.0247, 0.4509, 0.9273], ["Al", 0.0334, 0.7077, 0.6172], ["O", 0.343, 0.3307, 0.994], ["O", 0.9768, 0.2205, 0.7503], ["O", 0.2055, 0.9842, 0.6769], ["O", 0.0162, 0.3691, 0.6832], ["Al", 0.9036, 0.1095, 0.9203], ["O", 0.3475, 0.3516, 0.7264], ["Al", 0.4705, 0.9251, 0.5599], ["Al", 0.2092, 0.6261, 0.9315], ["O", 0.1305, 0.6294, 0.8824], ["La", 0.9427, 0.3818, 0.5999], ["Al", 0.0039, 0.5473, 0.8854], ["O", 0.8048, 0.5264, 0.8289], ["O", 0.8792, 0.6288, 0.8933], ["O", 0.0291, 0.8547, 0.9547], ["Al", 0.2816, 0.0628, 0.8766], ["La", 0.1689, 0.3423, 0.8808], ["O", 0.6119, 0.9918, 0.5629], ["Al", 0.3401, 0.4049, 0.7788], ["O", 0.8283, 0.022, 0.957], ["O", 0.5106, 0.4084, 0.6639], ["O", 0.5848, 0.2037, 0.6625], ["Al", 0.5377, 0.5187, 0.8919], ["O", 0.6336, 0.3684, 0.5998], ["Al", 0.3489, 0.1113, 0.5969], ["Al", 0.0852, 0.4935, 0.7877], ["O", 0.8446, 0.3559, 0.8846], ["O", 0.0328, 0.6403, 0.8019], ["O", 0.3799, 0.1154, 0.837], ["Al", 0.9013, 0.3714, 0.9401], ["Al", 0.2392, 0.9841, 0.5192], ["O", 0.0063, 0.8158, 0.8659], ["Al", 0.1153, 0.7441, 0.8334], ["Al", 0.7236, 0.1458, 0.6585], ["Al", 0.7056, 0.5363, 0.726], ["O", 0.6473, 0.6259, 0.8981], ["O", 0.3688, 0.3017, 0.8946], ["O", 0.9261, 0.7435, 0.5751], ["O", 0.4826, 0.1764, 0.5793], ["Al", 0.5142, 0.2864, 0.622], ["O", 0.4471, 0.5714, 0.851], ["O", 0.4853, 0.4855, 0.9415], ["O", 0.6386, 0.4147, 0.875], ["O", 0.2768, 0.7744, 0.7323], ["O", 0.3135, 0.558, 0.5438], ["O", 0.7764, 0.4729, 0.9452], ["O", 0.976, 0.2275, 0.9444], ["Al", 0.4137, 0.0686, 0.7843], ["O", 0.9776, 0.1911, 0.5601], ["O", 0.166, 0.7076, 0.5902], ["O", 0.5553, 0.4735, 0.5243], ["O", 0.5158, 0.812, 0.9481], ["O", 0.7828, 0.1337, 0.8871], ["O", 0.4054, 0.9973, 0.5157], ["O", 0.6466, 0.5863, 0.6758], ["O", 0.249, 0.4803, 0.9433], ["O", 0.4763, 0.7806, 0.5599], ["Al", 0.1792, 0.6147, 0.5465], ["O", 0.4928, 0.7754, 0.6524], ["Al", 0.6203, 0.4932, 0.6318], ["O", 0.9906, 0.0257, 0.889], ["Al", 0.3768, 0.4461, 0.6845], ["O", 0.0233, 0.5688, 0.6405], ["Al", 0.8861, 0.1007, 0.7374], ["O", 0.7876, 0.6488, 0.7492], ["O", 0.8801, 0.3584, 0.9987], ["Al", 0.8734, 0.3913, 0.8222], ["O", 0.5616, 0.1123, 0.7776], ["O", 0.7296, 0.002, 0.6456], ["Al", 0.5886, 0.136, 0.5409], ["O", 0.6835, 0.2551, 0.5326], ["O", 0.698, 0.7786, 0.5994], ["O", 0.8187, 0.7576, 0.8159], ["O", 0.1451, 0.6575, 0.9809], ["O", 0.1655, 0.154, 0.862], ["O", 0.9979, 0.0039, 0.7245], ["O", 0.2294, 0.0976, 0.5604], ["Al", 0.6837, 0.0267, 0.7948], ["Al", 0.1041, 0.4919, 0.6789], ["O", 0.1629, 0.2778, 0.5055], ["O", 0.5629, 0.6921, 0.743], ["O", 0.2692, 0.7263, 0.8223], ["O", 0.392, 0.0411, 0.9162], ["Al", 0.2856, 0.6264, 0.7352], ["Al", 0.7207, 0.9337, 0.5981], ["Al", 0.3741, 0.7015, 0.8626], ["Al", 0.4389, 0.5046, 0.5626], ["Al", 0.2782, 0.8424, 0.7822], ["Al", 0.4479, 0.2491, 0.8495], ["O", 0.8115, 0.4092, 0.5121], ["O", 0.6421, 0.8935, 0.775], ["O", 0.3728, 0.5558, 0.7731], ["O", 0.7266, 0.6847, 0.5184], ["Al", 0.0726, 0.9075, 0.9059], ["O", 0.4494, 0.3318, 0.8048], ["Al", 0.3725, 0.8717, 0.923], ["O", 0.9449, 0.446, 0.7695], ["Al", 0.7125, 0.274, 0.8656], ["Al", 0.652, 0.7469, 0.9299], ["O", 0.1929, 0.0527, 0.4713]]}, "structure_after_r2scan": {"lattice_angstrom": [[11.592, 0.0, 0.0], [0.0, 11.592, 0.0], [0.0, 0.0, 31.24]], "sites_fractional": [["Ge", 0.0413, 0.9925, 0.4656], ["Ge", 0.2495, 0.289, 0.4616], ["Ge", 0.0302, 0.5246, 0.4779], ["Ge", 0.2308, 0.7553, 0.4631], ["Ge", 0.4846, 0.0114, 0.4637], ["Ge", 0.7503, 0.2745, 0.4805], ["Ge", 0.4898, 0.451, 0.4674], ["Ge", 0.7577, 0.7678, 0.4702], ["Ge", 0.122, 0.4002, 0.4161], ["Sn", 0.344, 0.125, 0.4165], ["Ge", 0.1125, 0.8604, 0.411], ["Sn", 0.3877, 0.6258, 0.4266], ["Ge", 0.6256, 0.3515, 0.4192], ["Sn", 0.8816, 0.1314, 0.4323], ["Ge", 0.6198, 0.8776, 0.4223], ["Sn", 0.8673, 0.6134, 0.4246], ["Ge", 0.0018, 0.2579, 0.3752], ["Ge", 0.2357, 0.9862, 0.368], ["Ge", 0.99, 0.7366, 0.3701], ["Ge", 0.2549, 0.5092, 0.372], ["Ge", 0.4956, 0.2438, 0.3715], ["Ge", 0.7499, 0.0033, 0.3771], ["Ge", 0.5064, 0.7538, 0.3732], ["Ge", 0.7403, 0.4867, 0.3736], ["Ge", 0.125, 0.125, 0.3262], ["Ge", 0.375, 0.375, 0.3262], ["Ge", 0.125, 0.625, 0.3262], ["Ge", 0.375, 0.875, 0.3262], ["Ge", 0.625, 0.125, 0.3262], ["Ge", 0.875, 0.375, 0.3262], ["Ge", 0.625, 0.625, 0.3262], ["Ge", 0.875, 0.875, 0.3262], ["Ge", 0.0041, 0.9959, 0.2814], ["Ge", 0.2459, 0.2541, 0.2814], ["Ge", 0.0041, 0.4959, 0.2814], ["Ge", 0.2459, 0.7541, 0.2814], ["Ge", 0.5041, 0.9959, 0.2814], ["Ge", 0.7459, 0.2541, 0.2814], ["Ge", 0.5041, 0.4959, 0.2814], ["Ge", 0.7459, 0.7541, 0.2814], ["Ge", 0.125, 0.375, 0.2334], ["Sn", 0.375, 0.125, 0.2334], ["Ge", 0.125, 0.875, 0.2334], ["Sn", 0.375, 0.625, 0.2334], ["Ge", 0.625, 0.375, 0.2334], ["Sn", 0.875, 0.125, 0.2334], ["Ge", 0.625, 0.875, 0.2334], ["Sn", 0.875, 0.625, 0.2334], ["Ge", 0.0041, 0.2541, 0.1855], ["Ge", 0.2459, 0.9959, 0.1855], ["Ge", 0.0041, 0.7541, 0.1855], ["Ge", 0.2459, 0.4959, 0.1855], ["Ge", 0.5041, 0.2541, 0.1855], ["Ge", 0.7459, 0.9959, 0.1855], ["Ge", 0.5041, 0.7541, 0.1855], ["Ge", 0.7459, 0.4959, 0.1855], ["Ge", 0.125, 0.125, 0.1407], ["Ge", 0.375, 0.375, 0.1407], ["Ge", 0.125, 0.625, 0.1407], ["Ge", 0.375, 0.875, 0.1407], ["Ge", 0.625, 0.125, 0.1407], ["Ge", 0.875, 0.375, 0.1407], ["Ge", 0.625, 0.625, 0.1407], ["Ge", 0.875, 0.875, 0.1407], ["Ge", 0.0022, 0.9948, 0.0979], ["Ge", 0.2412, 0.2593, 0.095], ["Ge", 0.993, 0.5041, 0.0921], ["Ge", 0.2553, 0.7459, 0.0948], ["Ge", 0.4953, 0.0037, 0.0974], ["Ge", 0.7528, 0.2534, 0.0963], ["Ge", 0.5001, 0.4988, 0.0937], ["Ge", 0.7458, 0.7605, 0.0931], ["Ge", 0.1068, 0.3665, 0.0454], ["Sn", 0.3759, 0.138, 0.0457], ["Ge", 0.132, 0.8785, 0.055], ["Sn", 0.3737, 0.6182, 0.0379], ["Ge", 0.6303, 0.376, 0.0495], ["Sn", 0.8669, 0.1091, 0.0469], ["Ge", 0.6231, 0.8963, 0.049], ["Sn", 0.8736, 0.645, 0.0378], ["Ge", 0.0299, 0.1982, 0.9994], ["Ge", 0.2386, 0.999, 0.0047], ["Ge", 0.0431, 0.7619, 0.9986], ["Ge", 0.2497, 0.4554, 0.9986], ["Ge", 0.564, 0.2077, 0.0094], ["Ge", 0.6997, 0.0399, 0.9934], ["Ge", 0.532, 0.7552, 0.0023], ["Ge", 0.7712, 0.4719, 0.0014], ["O", 0.3088, 0.2088, 0.635], ["O", 0.131, 0.8735, 0.7985], ["La", 0.2735, 0.8216, 0.6472], ["Al", 0.7798, 0.6692, 0.5658], ["O", 0.1315, 0.6493, 0.4862], ["Al", 0.1122, 0.2078, 0.5496], ["O", 0.7465, 0.8349, 0.9025], ["O", 0.517, 0.5741, 0.5983], ["O", 0.6074, 0.0187, 0.9396], ["Al", 0.907, 0.3416, 0.7246], ["Al", 0.0417, 0.9523, 0.6699], ["O", 0.126, 0.3166, 0.5888], ["O", 0.6673, 0.6974, 0.9833], ["Al", 0.8672, 0.6224, 0.7937], ["O", 0.5834, 0.1089, 0.4851], ["Al", 0.6783, 0.7453, 0.7748], ["O", 0.1355, 0.0959, 0.9785], ["O", 0.3866, 0.3765, 0.5885], ["O", 0.8451, 0.9691, 0.5712], ["O", 0.8141, 0.205, 0.6208], ["O", 0.0058, 0.0575, 0.6332], ["La", 0.0223, 0.0295, 0.8145], ["O", 0.7553, 0.282, 0.8103], ["O", 0.7627, 0.1562, 0.7105], ["La", 0.6027, 0.2773, 0.7418], ["O", 0.8267, 0.041, 0.7862], ["O", 0.2506, 0.8303, 0.5104], ["O", 0.29, 0.0921, 0.752], ["O", 0.0473, 0.5077, 0.5341], ["Al", 0.4106, 0.3485, 0.9435], ["Al", 0.8492, 0.7634, 0.8688], ["O", 0.1428, 0.5396, 0.7296], ["O", 0.5634, 0.192, 0.8728], ["O", 0.1945, 0.4032, 0.804], ["O", 0.226, 0.4361, 0.6546], ["Al", 0.2561, 0.3409, 0.6121], ["Al", 0.5312, 0.8588, 0.8239], ["O", 0.8662, 0.8622, 0.489], ["O", 0.313, 0.7117, 0.9145], ["O", 0.0078, 0.4402, 0.8419], ["Al", 0.7073, 0.9881, 0.8977], ["O", 0.767, 0.3985, 0.7124], ["O", 0.769, 0.5215, 0.5787], ["Al", 0.6829, 0.4139, 0.5475], ["O", 0.3699, 0.5905, 0.6901], ["O", 0.5135, 0.2341, 0.9549], ["Al", 0.5432, 0.7234, 0.6011], ["O", 0.0498, 0.8105, 0.6503], ["O", 0.2961, 0.8901, 0.9731], ["Al", 0.9046, 0.0986, 0.5968], ["O", 0.5931, 0.4777, 0.7634], ["O", 0.0551, 0.9459, 0.5218], ["O", 0.6318, 0.9684, 0.8476], ["O", 0.3675, 0.9596, 0.5994], ["O", 0.3769, 0.3556, 0.4821], ["Al", 0.5082, 0.1163, 0.9185], ["O", 0.2055, 0.9211, 0.8885], ["O", 0.4039, 0.9069, 0.7913], ["Al", 0.5083, 0.6661, 0.6905], ["Al", 0.9288, 0.874, 0.5402], ["O", 0.5742, 0.7096, 0.8165], ["Al", 0.7494, 0.5126, 0.8857], ["Al", 0.507, 0.5863, 0.7902], ["La", 0.1816, 0.1648, 0.7036], ["O", 0.4401, 0.8293, 0.8693], ["O", 0.0163, 0.4476, 0.9262], ["Al", 0.027, 0.7009, 0.6136], ["O", 0.3304, 0.3262, 0.9907], ["O", 0.971, 0.2134, 0.7464], ["O", 0.1954, 0.9802, 0.6734], ["O", 0.0013, 0.3673, 0.6806], ["Al", 0.8931, 0.1066, 0.9203], ["O", 0.3231, 0.344, 0.7259], ["Al", 0.4625, 0.9182, 0.558], ["Al", 0.1999, 0.6247, 0.9308], ["O", 0.1193, 0.6308, 0.8815], ["La", 0.9295, 0.3751, 0.6022], ["Al", 0.9957, 0.5443, 0.8849], ["O", 0.7946, 0.5222, 0.8272], ["O", 0.8706, 0.6248, 0.8915], ["O", 0.0178, 0.8454, 0.9534], ["Al", 0.2711, 0.0554, 0.8753], ["La", 0.1572, 0.3346, 0.8814], ["O", 0.6041, 0.9846, 0.5613], ["Al", 0.328, 0.397, 0.7784], ["O", 0.8142, 0.0154, 0.9544], ["O", 0.4855, 0.3961, 0.6621], ["O", 0.5764, 0.1973, 0.66], ["Al", 0.5293, 0.5131, 0.8908], ["O", 0.6206, 0.3675, 0.5985], ["Al", 0.3384, 0.1062, 0.5948], ["Al", 0.0745, 0.4877, 0.7879], ["O", 0.836, 0.3524, 0.8832], ["O", 0.0235, 0.6356, 0.8005], ["O", 0.3691, 0.1075, 0.8353], ["Al", 0.8935, 0.3679, 0.9394], ["Al", 0.2313, 0.9808, 0.5181], ["O", 0.9955, 0.8151, 0.8632], ["Al", 0.1072, 0.7388, 0.8325], ["Al", 0.7137, 0.1368, 0.6574], ["Al", 0.6956, 0.529, 0.7256], ["O", 0.6382, 0.6207, 0.8965], ["O", 0.3585, 0.2936, 0.8932], ["O", 0.9205, 0.739, 0.5711], ["O", 0.4736, 0.17, 0.577], ["Al", 0.5006, 0.2769, 0.6204], ["O", 0.4378, 0.5649, 0.8497], ["O", 0.4757, 0.4792, 0.9399], ["O", 0.6299, 0.4094, 0.8736], ["O", 0.2707, 0.7686, 0.731], ["O", 0.3104, 0.5567, 0.5363], ["O", 0.769, 0.4696, 0.9439], ["O", 0.9682, 0.2238, 0.9435], ["Al", 0.4078, 0.059, 0.7835], ["O", 0.9651, 0.1875, 0.5566], ["O", 0.1592, 0.696, 0.5867], ["O", 0.5463, 0.4665, 0.5219], ["O", 0.5081, 0.8059, 0.9475], ["O", 0.773, 0.1313, 0.8865], ["O", 0.3999, 0.9911, 0.5132], ["O", 0.6305, 0.5737, 0.6751], ["O", 0.2387, 0.4788, 0.9413], ["O", 0.4735, 0.7745, 0.5575], ["Al", 0.1737, 0.6073, 0.5422], ["O", 0.4843, 0.766, 0.6504], ["Al", 0.5897, 0.4804, 0.6338], ["O", 0.9784, 0.0198, 0.8894], ["Al", 0.3566, 0.4382, 0.6849], ["O", 0.0131, 0.564, 0.638], ["Al", 0.8796, 0.0932, 0.7357], ["O", 0.7778, 0.642, 0.748], ["O", 0.874, 0.3564, 0.9974], ["Al", 0.8635, 0.3874, 0.8218], ["O", 0.5555, 0.1039, 0.7775], ["O", 0.7193, 0.9931, 0.6436], ["Al", 0.585, 0.1303, 0.541], ["O", 0.6811, 0.2491, 0.5329], ["O", 0.6925, 0.7681, 0.5971], ["O", 0.8083, 0.7535, 0.8148], ["O", 0.1389, 0.655, 0.9805], ["O", 0.1552, 0.1474, 0.8606], ["O", 0.987, 0.9965, 0.7197], ["O", 0.2209, 0.0972, 0.5575], ["Al", 0.6779, 0.018, 0.7948], ["Al", 0.0918, 0.4886, 0.6776], ["O", 0.15, 0.2724, 0.5019], ["O", 0.5535, 0.6854, 0.7417], ["O", 0.2616, 0.7192, 0.8208], ["O", 0.3824, 0.0341, 0.9145], ["Al", 0.2752, 0.6206, 0.735], ["Al", 0.713, 0.9241, 0.5964], ["Al", 0.3659, 0.6961, 0.8617], ["Al", 0.429, 0.4989, 0.5595], ["Al", 0.2714, 0.8361, 0.7811], ["Al", 0.4367, 0.241, 0.848], ["O", 0.7909, 0.4089, 0.5035], ["O", 0.6343, 0.8871, 0.7738], ["O", 0.3641, 0.5469, 0.7715], ["O", 0.7194, 0.6884, 0.5152], ["Al", 0.0616, 0.9014, 0.9055], ["O", 0.4389, 0.3214, 0.8024], ["Al", 0.3686, 0.8655, 0.9225], ["O", 0.937, 0.4372, 0.7686], ["Al", 0.7026, 0.268, 0.8648], ["Al", 0.6441, 0.7405, 0.9293], ["O", 0.1869, 0.0468, 0.4697]]}, "definitions": "The barrier for holes is the channel's valence edge less the insulator's, and that for electrons is the insulator's conduction edge less the channel's. By our own rule, the glass's valence edge passes over one filled level for every 20 anions, which in oxides usually puts it 0.2 to 0.7 eV under the highest, and with nitrogen can put it further. Its conduction edge passes over up to as many empty levels that are spread over fewer than ten atoms.", "notes_on_the_results": {"caveats": ["The channel has next to no gap in this calculation, and any that the real one has would lower the barrier for electrons."], "why_null": "Most of this design's stacks have no gap, so charge can cross their interfaces and pin the line-up. The mean barriers are left null, as are those of each stack with no gap."}, "run_times": ["r²SCAN and HSE06 on the channel's crystal in our DFT code (8 atoms): 55 s on 16 vCPUs (Intel Xeon).", "melt, quench and vibrations of the glass with PET-MAD, 6 runs (120 atoms): 2,777 to 2,895 s each on 4 vCPUs (AMD EPYC).", "r²SCAN relaxation of the glass in our DFT code, 6 runs (120 atoms): 106 to 367 s each on 16 vCPUs (AMD EPYC, Intel Xeon).", "levels of the glass in our DFT code, once with HSE06 and twice with dielectric-dependent PBE0, 6 runs (120 atoms): 172 to 497 s each on 16 vCPUs (AMD EPYC, Intel Xeon).", "melt and quench of the insulator on the channel with PET-MAD, 10 runs (254 atoms): 532 to 3,785 s each on 16 vCPUs (AMD EPYC, Intel Xeon).", "r²SCAN relaxation of the stack in our DFT code, 10 runs (254 atoms): 186 to 644 s each on 16 vCPUs (AMD EPYC, Intel Xeon)."]}